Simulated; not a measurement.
{"formula": "BaCa2Cu", "space_group": "P4/mmm", "property": "Bader charges", "method": {"name": "r²SCAN, with Bader's analysis of the density", "program": "our DFT code", "known_error": "In our tests on over 100 crystals, our DFT code's and VASP's mean charges of an element differed by 0.01 e in the median, and by about 0.3 e at most, in perchlorates, where our DFT code's match a calculation with all the electrons."}, "notes": ["A Bader charge is not an oxidation state: in a salt it's usually smaller, and in an alloy it also counts how the atoms share the space.", "Our own script averages the atoms' charges, and gives any maximum of the density on a bond between two like atoms of a non-metal or metalloid to those atoms.", "Electrons between the atoms, as in an electride, count as an atom's unless the density has a maximum there."], "values": {"mean_charges_e": {"Ba": 0.32, "Ca": 0.77, "Cu": -1.85}, "mean_basin_volumes_Å3": {"Ba": 45.4, "Ca": 28.0, "Cu": 41.3}}, "structure": {"cell": {"a": 3.721, "c": 10.306}, "sites": [["Ba", "1a", 0, 0, 0], ["Ca", "2h", 0.5, 0.5, 0.3361], ["Cu", "1b", 0, 0, 0.5]], "relaxed_in": "r²SCAN", "starting_structure": "a calculated one from the Alexandria database"}, "ground_state": {"method": "r²SCAN", "program": "our DFT code", "energy_above_hull_meV_per_atom": 111, "magnetic_order": "none"}, "run_times": {"this_property": ["Our DFT code, r²SCAN single point with Bader charges (4 atoms, 1,568 k-points): 35 s on 4 vCPUs (Intel Xeon)."]}}